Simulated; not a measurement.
{"formula": "LaTiNbO6", "space_group": "Pna2_1", "property": "refractive index and optical absorption", "method": {"name": "r²SCAN by independent particles, moved to HSE06's gap, without excitons, local fields, phonons or spin–orbit coupling", "program": "dft", "known_error": "In our tests on 54 crystals with direct gaps over 1.2 eV, it missed the refractive index measured below the gap by 3% on average, while Abbe numbers were about a quarter too high, and absorption near the edge was often only half the measured."}, "notes": ["r²SCAN misplaces the f levels of La, so the transitions from or to them are unreliable.", "The onsets share the error of HSE06's gap. In our tests on 35 oxides of early transition metals to which it gave over 4 eV, HSE06's gap was always wider than the measured one, mostly an edge of absorption, by 1.0 eV on average.", "Coordinates of k are in the reciprocal axes of the conventional cell.", "The remaining notes are on the crystal's structure and ground state.", "In a wide-gap oxide of Ti, V, Nb, Ta, Mo or W, the gap in r²SCAN is typically 0 to 15% below the measured edge of absorption, by our tests."], "structure": {"cell": {"a": 10.986, "b": 5.453, "c": 7.567}, "sites": [["La", "4a", 0.0407, 0.0421, 0], ["Ti", "4a", 0.141, 0.5328, 0.2619], ["Nb", "4a", 0.1476, 0.5346, 0.7484], ["O", "4a", 0.0267, 0.2734, 0.7136], ["O", "4a", 0.0275, 0.2716, 0.2847], ["O", "4a", 0.1244, 0.6482, 0.4966], ["O", "4a", 0.1442, 0.4599, -0.0014], ["O", "4a", 0.2091, 0.8662, 0.194], ["O", "4a", 0.212, 0.8715, 0.8015]], "relaxed_in": "r²SCAN", "starting_structure": "a calculated one from the Materials Project"}, "values": {"refractive_index_at_long_wavelengths": 2.23, "electronic_permittivity": 4.97, "refractive_index_at_589_nm": 2.3, "refractive_index_at_589_nm_by_polarisation": {"along a": 2.27, "along b": 2.26, "along c": 2.37}, "birefringence_at_long_wavelengths": 0.093, "birefringence_at_589_nm": 0.116, "abbe_number": 24, "onset_of_direct_absorption_at_1_per_μm_eV": 4.53, "onset_above_band_gap_eV": 0.08, "onset_of_direct_absorption_at_10_per_μm_eV": 4.7, "direct_absorption_at_589_nm_per_μm": 0, "efficiency_of_an_ideal_solar_cell_0.5_μm_thick_by_direct_absorption_percent": 0.0}, "ground_state": {"method": "r²SCAN", "program": "dft", "energy_above_hull_meV_per_atom": 0, "magnetic_order": "none"}, "notes_on_the_results": {"notes": ["Every transition is moved up by 1.08 eV, which makes the least direct gap 4.45 eV, as in HSE06. That is also its band gap.", "The transition across r²SCAN's least direct gap, at a point near k = (0, 0.13, 0), is weak: its Kane energy 2|p|²/m is 0.01 eV, as a mean over polarisations (0.04 along a, 0.00 along b and 0.00 along c). The first transition at that point whose mean Kane energy is 1 eV or more lies 0.26 eV higher.", "Some polarisation reaches 1 per μm at 4.51 eV, and at 4.67 eV all of them do, a spread of 0.16 eV. By axis, it is first reached at 4.65 eV along a, 4.67 eV along b and 4.51 eV along c.", "Up to 11 eV, the mean ε₂, smoothed by 0.1 eV, has a peak of 8.7 at 6.3 eV."]}, "run_times": {"this_property": ["HSE06 single point with band energies (36 atoms, 18 k-points, bands at 7 k-points): 46 s on 16 vCPUs (AMD EPYC).", "r²SCAN single point with independent-particle optics (36 atoms, 36 k-points, 18-point k-mesh for the optics, 333 bands, k·p interpolation between the k-points): 5.3 min on 4 vCPUs (AMD EPYC).", "r²SCAN single point with independent-particle optics (36 atoms, 36 k-points, 1 k-point for the optics, 143 empty bands): 93 s on 4 vCPUs (AMD EPYC).", "Together these used 40 vCPU-minutes."]}}